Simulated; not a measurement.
{"material": "amorphous SiO₂/largely crystalline HfO₂ with an oxide layer of 75% Li and 25% V", "family": "dipole layers between amorphous silica and largely crystalline hafnia", "design": {"dopant": "V", "codopant": "Li", "share": 75}, "added_cations_1e14_per_cm2": {"Li": 5.44, "V": 1.81}, "method": "Learned potentials made this structure. NEP89 quenched the two films, and PET-MAD relaxed them, and then, with every mass set to 25 u, melted the middle of the stack at 5000 K, held it at 3200 K for 4.5 ps, cooled it to 1400 K in 9 ps and then to 100 K, and relaxed it. r²SCAN at 500 eV (PAW, Γ point, dipole correction) then relaxed it for up to 12 steps, towards 0.12 eV/Å. Atoms tagged 0 stayed where the potentials put them, and those tagged 2 moved as one body. The undoped stacks' and crystalline oxides' values were calculated beforehand in the DFT code, with the same PAW files. A threshold shift is the vacuum step of a blank, which is the same stack with a layer of HfO₂, less this stack's.", "check_against_measurements": "This method missed its check: for six elements, differences between mean shifts were 0.32 V off, where 0.25 was allowed and predicting no change gives 0.44. That supports a large change's direction, and not its size. The other quantities are unchecked. No measured shift was compared for Li. No measured shift was compared for V.", "limits": "There is no silicon channel, gate metal or fixed charge, and the layer was put at the interface by hand. The potentials have no explicit long-range electrostatics. PET-MAD's energies favour large dipoles more than r²SCAN's do, so it probably exaggerates differences between layers. The slab's free faces can set its gap. The melt's height is fixed by an assumed volume for each oxide, which the added thickness mostly repeats.", "note": "This is one small glass. Its step scatters from glass to glass by 0.6 to 1.2 V, depending on the layer, so only the mean of many is a prediction. A state's shares are as the DFT code divides it among the atoms, and another division would give other shares.", "zero_of_the_shifts": "The blank only adds HfO₂ to HfO₂, which should shift nothing, yet its vacuum step lies 0.26 ± 0.05 V from that of the stack with no layer, for an unknown cause. So the zero of these shifts is unsure by about that much, and those from the blank were mostly more negative than the measured ones.", "threshold_shift_of_all_cells_V": {"mean": -0.813, "standard_error": 0.087, "cells": 126, "mean_from_the_stack_with_no_layer": -0.547}, "r2SCAN": {"vacuum_step_hafnia_less_silica_eV": 0.658, "slab_gap_eV": 3.032, "highest_filled_state_shares": {"Si": 0.0, "O": 0.95, "Hf": 0.05, "Li": 0.0, "V": 0.0}, "lowest_empty_state_shares": {"Si": 0.0, "O": 0.26, "Hf": 0.02, "Li": 0.01, "V": 0.71}, "threshold_shift_V": -2.051, "largest_force_left_eV_per_angstrom": 0.08, "dopants": {"Li": {"effective_coordination_number": 2.78, "oxygen_bond_angstrom": 1.898, "share_of_its_oxygens_on_Si": 0.24, "share_of_its_oxygens_on_Hf": 0.65}, "V": {"effective_coordination_number": 3.7, "oxygen_bond_angstrom": 1.713, "share_of_its_oxygens_on_Si": 0.0, "share_of_its_oxygens_on_Hf": 0.75}}, "Si_O_Si_bridges": 47, "oxygens_on_one_Si": 2, "O_O_bonds": 0}, "structure_from_the_learned_potentials": {"cell_angstrom": [10.5, 10.5, 28.0], "elements": "Si O O O O O O O O O Si Si O Si O O O O O Si O O Si Si Si O O Si O O O O O Si Si Si Si O O O Si O Si O O Si O Si O O O O O O O Si Si O O Si O Si Si O O Si O O O O O Si Hf Hf O Hf Hf O O O Hf O Hf O O O O O O O O O O O Hf Hf O O O O O O O O O O O Hf O O O Hf O Hf Hf O Hf O O Hf O Hf Hf O O Hf O O Hf O O Hf Hf O Hf O O O Hf O Hf O O Hf O O Li Li O Li O Li O O O Li O V Li V", "tags": "0100100000001111101000011001101000111101010101101010101100100110000111101112121222122222222111221122211212211212121112121222111221112121111212211111111111111111", "positions_angstrom": [[1.001, 0.464, 6.199], [0.713, 9.275, 9.951], [0.733, 9.462, 5.572], [10.414, 1.648, 5.857], [2.742, 9.053, 11.655], [9.079, 9.995, 8.536], [3.467, 5.588, 7.411], [7.79, 6.24, 5.211], [2.524, 7.428, 5.586], [0.857, 7.606, 7.524], [3.625, 1.691, 6.662], [9.263, 5.832, 5.794], [9.07, 1.669, 12.263], [4.295, 9.447, 11.665], [5.662, 4.314, 10.724], [7.935, 3.974, 12.241], [7.317, 6.552, 11.61], [1.061, 4.887, 7.76], [0.64, 0.063, 12.227], [0.24, 6.236, 8.153], [2.949, 3.075, 7.149], [9.174, 3.035, 7.89], [0.988, 7.881, 5.921], [8.178, 5.229, 11.275], [2.258, 3.79, 11.208], [4.939, 6.402, 5.263], [7.831, 2.153, 5.833], [0.05, 1.46, 11.58], [0.346, 6.462, 9.727], [4.55, 7.909, 7.343], [4.782, 1.967, 9.957], [6.599, 3.22, 7.89], [0.977, 0.293, 7.805], [2.572, 4.368, 8.023], [7.738, 2.464, 11.708], [0.045, 10.437, 9.052], [0.524, 6.28, 11.317], [7.357, 8.91, 10.361], [10.41, 6.859, 5.201], [5.186, 8.068, 11.833], [3.802, 6.824, 6.378], [7.84, 2.321, 10.082], [9.294, 2.764, 6.267], [8.136, 4.82, 9.66], [5.089, 1.95, 5.995], [6.43, 7.67, 10.898], [2.633, 3.991, 9.605], [7.906, 3.385, 8.868], [1.048, 2.757, 11.649], [3.947, 0.714, 7.896], [4.701, 10.482, 12.795], [9.305, 6.053, 7.418], [10.402, 1.234, 9.988], [6.349, 5.993, 7.373], [1.77, 5.292, 11.671], [5.073, 2.951, 11.228], [7.565, 9.588, 8.867], [6.233, 4.165, 5.436], [0.599, 7.751, 12.069], [6.339, 5.727, 5.766], [6.504, 0.295, 8.641], [4.97, 0.607, 9.151], [1.176, 9.194, 11.498], [2.498, 0.951, 5.751], [7.126, 8.416, 7.848], [6.422, 2.822, 6.304], [9.533, 4.225, 5.541], [9.666, 5.615, 11.798], [5.7, 6.968, 9.603], [3.59, 3.213, 11.934], [4.588, 9.877, 10.118], [5.906, 7.376, 8.078], [1.716, 2.964, 18.598], [8.85, 2.854, 18.616], [6.213, 2.11, 12.135], [8.78, 6.98, 22.37], [5.282, 8.39, 18.365], [1.776, 8.235, 20.786], [3.522, 9.271, 19.105], [1.78, 0.26, 20.981], [3.529, 9.647, 21.27], [5.279, 8.235, 20.788], [6.911, 5.126, 17.35], [0.032, 5.831, 22.794], [3.529, 3.024, 22.741], [8.779, 5.508, 20.984], [0.029, 8.27, 22.743], [5.278, 2.984, 20.784], [7.025, 3.023, 22.74], [7.028, 8.273, 22.745], [3.53, 0.584, 22.794], [6.31, 8.371, 14.153], [3.4, 4.3, 19.166], [6.68, 8.596, 16.747], [3.529, 4.396, 21.27], [0.029, 9.645, 21.272], [8.984, 1.425, 16.902], [3.843, 6.053, 15.381], [0.03, 3.022, 22.739], [7.028, 0.583, 22.799], [1.78, 2.985, 20.785], [7.054, 9.212, 19.114], [0.027, 1.664, 19.012], [3.53, 5.833, 22.797], [5.356, 6.421, 18.076], [8.778, 8.235, 20.788], [5.281, 0.259, 20.98], [0.053, 0.288, 17.586], [2.168, 3.991, 16.884], [5.278, 5.51, 20.981], [0.004, 4.163, 19.064], [7.029, 9.646, 21.274], [9.049, 9.428, 17.2], [1.781, 6.98, 22.368], [5.37, 2.397, 18.756], [8.489, 3.947, 16.927], [7.322, 0.114, 17.208], [8.778, 0.259, 20.985], [1.613, 9.463, 17.18], [5.28, 1.73, 22.368], [8.168, 6.52, 17.881], [8.779, 1.731, 22.37], [5.279, 6.98, 22.37], [7.028, 5.834, 22.794], [3.422, 1.726, 18.774], [3.284, 0.23, 17.324], [7.24, 1.564, 18.746], [0.03, 0.583, 22.795], [1.78, 1.732, 22.368], [0.103, 6.982, 18.602], [0.064, 9.484, 19.218], [1.678, 8.12, 18.7], [7.028, 4.396, 21.269], [1.59, 1.502, 17.002], [0.03, 4.396, 21.269], [3.729, 0.894, 15.49], [7.038, 4.077, 19.161], [8.821, 7.693, 14.92], [8.92, 8.101, 18.698], [1.782, 5.51, 20.978], [3.7, 5.15, 17.334], [3.525, 8.274, 22.74], [8.778, 2.985, 20.786], [5.03, 10.072, 14.73], [5.317, 0.418, 17.822], [4.194, 8.934, 16.556], [10.468, 7.628, 14.14], [5.599, 4.986, 9.116], [6.687, 0.566, 15.39], [4.943, 6.976, 13.795], [6.712, 5.965, 15.455], [8.167, 2.506, 15.618], [5.271, 3.714, 17.188], [3.654, 8.432, 14.23], [1.439, 7.376, 15.203], [2.539, 2.463, 15.655], [2.802, 6.954, 17.556], [3.018, 7.567, 15.578], [9.965, 5.473, 17.745], [7.244, 7.611, 15.342]]}, "structure_after_r2SCAN": {"cell_angstrom": [10.5, 10.5, 28.0], "elements": "Si O O O O O O O O O Si Si O Si O O O O O Si O O Si Si Si O O Si O O O O O Si Si Si Si O O O Si O Si O O Si O Si O O O O O O O Si Si O O Si O Si Si O O Si O O O O O Si Hf Hf O Hf Hf O O O Hf O Hf O O O O O O O O O O O Hf Hf O O O O O O O O O O O Hf O O O Hf O Hf Hf O Hf O O Hf O Hf Hf O O Hf O O Hf O O Hf Hf O Hf O O O Hf O Hf O O Hf O O Li Li O Li O Li O O O Li O V Li V", "tags": "0100100000001111101000011001101000111101010101101010101100100110000111101112121222122222222111221122211212211212121112121222111221112121111212211111111111111111", "positions_angstrom": [[1.001, 0.464, 6.199], [0.719, 9.271, 9.942], [0.733, 9.462, 5.572], [10.414, 1.648, 5.857], [2.756, 9.047, 11.627], [9.079, 9.995, 8.536], [3.467, 5.588, 7.411], [7.79, 6.24, 5.211], [2.524, 7.428, 5.586], [0.857, 7.606, 7.524], [3.625, 1.691, 6.662], [9.263, 5.832, 5.794], [9.105, 1.682, 12.244], [4.306, 9.46, 11.65], [5.689, 4.281, 10.693], [7.957, 3.975, 12.234], [7.318, 6.547, 11.6], [1.061, 4.887, 7.76], [0.667, 0.067, 12.208], [0.24, 6.236, 8.153], [2.949, 3.075, 7.149], [9.174, 3.035, 7.89], [0.988, 7.881, 5.921], [8.186, 5.231, 11.271], [2.281, 3.8, 11.206], [4.939, 6.402, 5.263], [7.831, 2.153, 5.833], [0.079, 1.464, 11.569], [0.35, 6.469, 9.722], [4.55, 7.909, 7.343], [4.772, 1.927, 9.981], [6.599, 3.22, 7.89], [0.977, 0.293, 7.805], [2.572, 4.368, 8.023], [7.761, 2.463, 11.711], [0.047, 10.434, 9.056], [0.534, 6.287, 11.316], [7.366, 8.911, 10.358], [10.41, 6.859, 5.201], [5.187, 8.072, 11.837], [3.802, 6.824, 6.378], [7.858, 2.322, 10.079], [9.294, 2.764, 6.267], [8.134, 4.826, 9.647], [5.089, 1.95, 5.995], [6.434, 7.678, 10.909], [2.646, 3.993, 9.598], [7.906, 3.385, 8.868], [1.074, 2.76, 11.63], [3.947, 0.714, 7.896], [4.742, 10.563, 12.684], [9.305, 6.053, 7.418], [10.419, 1.239, 9.978], [6.349, 5.993, 7.373], [1.781, 5.3, 11.66], [5.091, 2.934, 11.228], [7.565, 9.588, 8.867], [6.233, 4.165, 5.436], [0.622, 7.754, 12.06], [6.339, 5.727, 5.766], [6.504, 0.295, 8.641], [4.965, 0.581, 9.155], [1.194, 9.194, 11.488], [2.498, 0.951, 5.751], [7.126, 8.416, 7.848], [6.422, 2.822, 6.304], [9.533, 4.225, 5.541], [9.675, 5.616, 11.776], [5.716, 6.968, 9.602], [3.615, 3.236, 11.929], [4.589, 9.816, 10.07], [5.906, 7.376, 8.078], [2.029, 3.246, 18.562], [9.167, 3.124, 18.596], [6.24, 2.124, 12.133], [9.092, 7.254, 22.332], [5.591, 8.669, 18.338], [2.088, 8.509, 20.748], [3.836, 9.572, 19.053], [2.092, 0.534, 20.943], [3.841, 9.921, 21.232], [5.591, 8.509, 20.75], [7.233, 5.417, 17.356], [0.344, 6.105, 22.756], [3.841, 3.298, 22.703], [9.091, 5.782, 20.946], [0.341, 8.544, 22.705], [5.59, 3.258, 20.747], [7.337, 3.297, 22.702], [7.34, 8.547, 22.708], [3.842, 0.858, 22.756], [6.386, 8.535, 14.097], [3.7, 4.592, 19.127], [6.979, 8.833, 16.689], [3.841, 4.67, 21.232], [0.341, 9.919, 21.234], [9.292, 1.719, 16.8], [4.114, 6.36, 15.367], [0.342, 3.296, 22.701], [7.34, 0.857, 22.761], [2.092, 3.259, 20.747], [7.353, 9.501, 19.053], [0.326, 1.934, 18.953], [3.842, 6.107, 22.759], [5.672, 6.705, 18.038], [9.09, 8.509, 20.75], [5.593, 0.533, 20.942], [0.353, 0.569, 17.517], [2.492, 4.272, 16.839], [5.59, 5.784, 20.943], [0.328, 4.44, 19.038], [7.341, 9.92, 21.236], [9.342, 9.714, 17.137], [2.093, 7.254, 22.33], [5.696, 2.671, 18.715], [8.878, 4.298, 16.938], [7.61, 0.402, 17.075], [9.09, 0.533, 20.947], [1.924, 9.727, 17.108], [5.592, 2.005, 22.33], [8.46, 6.803, 17.927], [9.091, 2.005, 22.332], [5.591, 7.255, 22.332], [7.34, 6.108, 22.756], [3.74, 2.011, 18.731], [3.593, 0.517, 17.284], [7.561, 1.834, 18.653], [0.342, 0.857, 22.757], [2.092, 2.006, 22.33], [0.41, 7.292, 18.531], [0.376, 9.785, 19.165], [1.977, 8.415, 18.67], [7.34, 4.67, 21.232], [1.898, 1.787, 16.966], [0.342, 4.67, 21.231], [3.988, 1.166, 15.425], [7.345, 4.335, 19.125], [8.99, 8.072, 14.736], [9.224, 8.41, 18.662], [2.094, 5.784, 20.94], [4.019, 5.424, 17.317], [3.837, 8.548, 22.702], [9.09, 3.259, 20.748], [5.2, 10.284, 14.663], [5.628, 0.717, 17.739], [4.493, 9.216, 16.48], [10.688, 7.785, 14.243], [5.678, 5.022, 9.137], [6.9, 0.685, 15.256], [5.004, 7.213, 13.812], [7.061, 6.205, 15.442], [8.843, 3.044, 15.606], [5.59, 4.007, 17.159], [3.698, 8.689, 14.217], [1.619, 7.481, 15.31], [2.834, 2.757, 15.646], [3.134, 7.24, 17.568], [3.198, 7.821, 15.609], [10.244, 5.758, 17.762], [7.447, 7.876, 15.255]]}, "run_times": ["melt and quench of 2 cells with the learned potential PET-MAD, 64 runs (160 atoms): 2,052 to 5,844 s each on 4 vCPUs (AMD EPYC, Intel Xeon).", "r²SCAN relaxation, 127 runs (160 atoms): 99 to 671 s each on 16 vCPUs (AMD EPYC, Intel Xeon).", "HSE06 single point, 4 runs (160 atoms): 463 to 882 s each on 16 vCPUs (AMD EPYC, Intel Xeon)."]}